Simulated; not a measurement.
{"formula": "Sn4Te3Se", "space_group": "Cmmm", "property": "surface energy and work function", "of": {"face": "(0 0 1)", "terminations": ["Sn2Te2, with Sn2TeSe at 2.21 Å beneath it as cut", "Sn2TeSe, with Sn2Te2 at 2.21 Å beneath it as cut"]}, "method": {"name": "r²SCAN+rVV10 on a slab", "program": "dft", "known_error": "In our r²SCAN tests, work functions were 0.2 eV too low on average and up to 0.7 (37 faces of 16 crystals), and five elements' mean surface energies within 21% of measurement; compounds' are untested."}, "notes": ["The surface stress is rough: in our test on one face of a metal, it went from 0.8 to 1.9 N/m with the mesh and the thickness.", "The cut breaks 10.9 Sn–Te (3.12 to 3.19 Å) and 3.6 Sn–Se (3.06 Å) bonds per nm², for the two new faces together.", "The slab's two sides differ, so its energy and stress are their means, and any pair of numbers is in the order of the terminations.", "The slab is bare and stoichiometric. A learned potential (PET-OMat) chose its cut and starting positions, from which r²SCAN+rVV10 relaxed it, with its middle held. A reconstruction may have been missed, and no other thickness was tried.", "The values leave out spin–orbit coupling."], "caution": "Some of these results are doubtful; see the notes after them.", "values": {"mean_surface_energy_J_per_m2": 0.43, "work_function_eV": null, "mean_tensile_surface_stress_averaged_over_directions_N_per_m": 0.5, "outer_atoms_move_out_from_slab_middle_A": [{"Sn": -0.12, "Te": 0.13}, {"Sn": 0.01, "Te": 0.07, "Se": -0.13}]}, "structure": {"cell": {"a": 8.828, "b": 12.493, "c": 4.419}, "sites": [["Sn", "4g", 0.239, 0, 0], ["Sn", "4j", 0, 0.2441, 0.5], ["Te", "2c", 0.5, 0, 0.5], ["Te", "4e", 0.25, 0.25, 0], ["Se", "2d", 0, 0, 0.5]], "relaxed_in": "r²SCAN+rVV10", "starting_structure": "a calculated one from the Alexandria database", "slab": {"atoms": 24, "thickness_A": 13.3, "surface_cell": {"a": 7.65, "b": 7.65, "gamma": 109.5}}}, "ground_state": {"method": "r²SCAN+rVV10", "program": "dft", "energy_above_hull_meV_per_atom": 23, "magnetic_order": "none"}, "notes_on_the_results": {"notes": ["The crystal has next to no gap, but the slab has one of 0.37 eV, and its Fermi level is taken at the middle of that. So its levels are unreliable, and aren't given as values.", "Another cut of this face gives 0.44 J/m².", "The remaining notes are on the crystal's structure and ground state.", "The ground state's bands, in r²SCAN+rVV10, touch or overlap only slightly, and that functional can close a real gap."]}, "run_times": {"this_property": ["The learned potential PET-OMat, first guess at the structure, which DFT may not use (8 atoms): 7 s on 4 vCPUs (Intel Xeon).", "The learned potential PET-OMat, screening and relaxations of candidate slabs, 3 runs (at most 112 atoms): from 37 s (1 face) to 3.2 min (13 faces) on 16 vCPUs, summing to 4.5 min.", "r²SCAN+rVV10 relaxation in a fixed cell, 6 runs (cell with vacuum): from 36 s (16 atoms, 45 k-points, 4 steps) to 1.9 min (32 atoms, 25 k-points, 5 steps) on 16 vCPUs (Intel Xeon), summing to 6.1 min.", "r²SCAN+rVV10 single point, 10 runs: from 14 s (8 atoms, 960 k-points) to 85 s (16 atoms, 104 k-points, cell with vacuum) on 16 vCPUs, summing to 7.3 min.", "r²SCAN+rVV10 single point with band energies, 5 runs (cell with vacuum): from 29 s to 2.1 min (both of those: 24 atoms, 64 k-points, bands at 13 k-points) on 16 vCPUs, summing to 5.2 min.", "Together these used 6.2 vCPU-hours.", "These runs were for 6 cuts of its faces together."]}}